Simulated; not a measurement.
{"subject": "Diffusion of one Mo adatom on Cu(100) with Ga in a quarter of its top layer", "series": ["Adatoms on Cu(100) with Ga in a quarter of its top layer, in which the adatom changes", "Mo adatoms on Cu(100), with a solute in a quarter of its top layer, in which the solute changes"], "substrate": "The cell has Cu₇₆Ga₄ and one adatom, in 10.07 × 10.07 Å at 90°, and is 22.6 Å high. It was cut from the fcc crystal (a = 3.561 Å in r²SCAN+rVV10), with close-packed rows along x, and its lowest 32 atoms are held. The added element's arrangement is a chosen model, p(2×2), and wasn't compared with others, such as mixed, clustered or misfitted ones. The clean slab was relaxed in each semilocal method, also from one random shake, which found nothing lower by over 0.02 eV. No other reconstruction was tried, whatever the real face does.", "method": {"r²SCAN+rVV10": "Plane-wave PAW in the DFT code, with a cutoff of 450 eV (the middle of a smooth one), 3 × 3 k-points centred on Γ, Gaussian smearing of 0.15 eV extrapolated to zero, and a dipole correction. Spin is collinear, with a free moment. Each site and saddle is converged to 0.03 eV/Å on DFT's own forces, and each saddle's DFT curvature along its path is negative or nearly zero, unless a doubt says otherwise. Forces had an SCF tolerance of 1e-6 eV an atom, which is looser than the default. Each energy had the default, and the program's search for lower electronic states.", "PBEsol": "Converged in the same way at its own lattice constant (+0.1%), with a cutoff of 420 eV. Its points began at r²SCAN+rVV10's, and it had no search of its own for other sites or paths.", "RPBE": "Converged in the same way at its own lattice constant (+3.2%), with a cutoff of 420 eV. Its points began at r²SCAN+rVV10's, and it had no search of its own for other sites or paths.", "search": "The learned potential PET-MAD-S v1.6.0 and then PET-OMat-S v1.0.0, corrected to this case's 57 r²SCAN+rVV10 points, proposed the structures. From 9 unlike places it found 1 site and traced 2 paths between sites, and 5 exchanges with one surface atom, of which DFT followed the lowest if it came within about 0.6 eV of the hops. Every energy here is DFT's, but which sites a saddle joins, and the stability of each point in other directions, rest on that corrected potential.", "left_out": "The energies have no zero-point or thermal part, and no spin–orbit coupling. The cell is neutral, and the surface has no defects but those named."}, "known_errors": ["No measurement on a strained, capped, alloyed or partly covered metal was compared. Against 87 measured barriers on flat faces, mostly of metals, r²SCAN+rVV10's median error is 26% (0.08 eV), more often too high than too low, which misses our mark of 20%. Between cases that share an adatom or a substrate and differ by over 0.1 eV, it has the right order in 169 of 186 pairs, with a mean error of 47% of the mean difference. The measurements have errors too, and those of different laboratories sometimes differ severalfold. On the 67 that all three have, the median errors are 25% in r²SCAN+rVV10, 26% in PBEsol and 19% in RPBE.", "Against 26 measured adsorption energies of metal atoms, nearly all on metals, r²SCAN+rVV10's median error is 26% (0.53 eV; always guessing the measured median gives 15%), and it binds too strongly in 21. That misses our mark of 10%.", "A harder search from other starts, begun on another potential, was made for 24 random cases of this sort. It changed none of 31 barriers by over 0.03 eV, and 2 more had a value in only one of the searches. Rearranged structures are only met by chance, and it met one over 0.1 eV below the usual search's lowest in 1 of those cases. In one its lowest site was 1.6 eV (20%) higher.", "In 15 random cases on flat metals, two more layers with a finer k-mesh and more vacuum changed barriers by a mean of 0.01 eV (2% of their mean size) and at most 0.03 eV, and adsorption energies by a mean of 0.04 eV (1% or less of their mean size) and at most 0.14 eV. In 1 case the larger cell gave no barrier. In one more the two cells' lowest sites were unlike structures, 2.8 eV apart.", "In 11 random cases on flat metals, a wider cell changed barriers by a mean of 0.01 eV (3% of their mean size) and at most 0.07 eV, and adsorption energies by a mean of 0.04 eV (1% of their mean size) and at most 0.11 eV. In one more the two cells' lowest sites were unlike structures, 1.1 eV apart."], "meanings": "An adsorption energy is from the clean slab and the free atom, and is negative where the atom binds. A barrier for hopping is the highest saddle on the lowest route that was found from the adatom's lowest site to a copy of it, less that site's energy. A structure counts as rearranged, and not as a site, if an atom of the slab has left its place, or if the adatom lies over 2 Å below where it would touch the slab from above (by covalent radii). In an exchange the adatom takes a surface atom's place, and that atom becomes the adatom. Its barrier also counts from the lowest site.", "doubts": ["Some of these results are doubtful; see the notes after them."], "energies_eV": {"barrier for hopping, in the easiest direction": {"r²SCAN+rVV10": 0.469, "PBEsol": 0.63, "RPBE": 0.471}, "barrier for exchange with a surface atom": {"r²SCAN+rVV10": 0.609, "PBEsol": 0.471, "RPBE": 0.435}, "adsorption energy": {"r²SCAN+rVV10": -2.631, "PBEsol": -3.149, "RPBE": -2.222}, "adsorption energy in the rearranged structure": {"r²SCAN+rVV10": -3.621}}, "agreement_between_methods": ["The barrier for hopping spans 0.161 eV among these 3 methods, or 31% of their mean size.", "The adsorption energy spans 0.927 eV among these 3 methods, or 35% of their mean size.", "Of the easiest hop and exchange, the easiest hop is lower in r²SCAN+rVV10, while exchange is lower in PBEsol and RPBE.", "They agree on the sign of each energy that more than one of them gives."], "rates_per_second": {"about": "At 25, 100, 250 and 400 °C, for crossing one copy of that saddle from the site that its barrier counts from, by transition-state theory with no tunnelling or recrossing. Every method takes r²SCAN+rVV10's prefactors, which treat the adatom alone, on a held slab, as a quantum harmonic oscillator. The prefactors haven't been checked against measurements, and an error of 0.1 eV in a barrier changes a rate 49-fold at 25 °C and 5.6-fold at 400 °C.", "hopping, in the easiest direction": {"prefactor": "2.6e12, 2.6e12, 2.6e12, 2.6e12 (from vibrations of 2.4, 2.8 and 3.9 THz at the site, and 2.6 and 4.0 THz across the saddle)", "r²SCAN+rVV10": "3.0e4, 1.2e6, 7.7e7, 7.9e8", "PBEsol": "5.8e1, 7.9e3, 2.2e6, 4.9e7", "RPBE": "2.8e4, 1.1e6, 7.4e7, 7.6e8", "fastest_over_slowest": "5.3e2, 1.5e2, 36, 16"}, "exchange with a surface atom": {"prefactor": "2.6e12, 2.6e12, 2.6e12, 2.6e12 (assumed to be that for hopping in the easiest direction, so these rates may be tenfold off or more)", "r²SCAN+rVV10": "1.3e2, 1.5e4, 3.5e6, 7.0e7", "PBEsol": "2.8e4, 1.1e6, 7.4e7, 7.6e8", "RPBE": "1.1e5, 3.4e6, 1.6e8, 1.4e9", "fastest_over_slowest": "8.7e2, 2.2e2, 47, 20"}}, "routes_in_r²SCAN+rVV10": {"barrier for hopping, in the easiest direction": "Routes of this height span the whole plane. On the corrected potential one of them has 2 moves, of 2.6 and 2.4 Å, and advances by (5.0, 0.0) Å.", "barrier for exchange with a surface atom": "On the corrected potential the Ga atom that is pushed out ends 3.8 Å from where the adatom was."}, "sites_and_saddles_in_r²SCAN+rVV10": {"lowest site": {"place": "a fourfold hollow", "nearest_neighbours_A": "1 Cu at 2.59, 1 Cu at 2.62, 1 Cu at 2.64, 1 Ga at 2.64", "height_over_the_clean_slab's_outermost_atom_A": 1.81, "most_displaced_atom_of_the_slab": "Ga, by 0.08 Å", "adatom's_Bader_charge_e": 0.35, "adatom's_Hirshfeld_moment_muB": 3.91, "cell's_moment_muB": 4.0, "change_in_the_work_function_eV": -0.62, "atoms_around_the_adatom_A": "Mo 0.00 0.00 0.00; Cu -1.22 -1.19 -1.95; Cu 1.34 -1.21 -1.90; Cu -1.23 1.36 -1.90; Ga 1.38 1.40 -1.76; Cu 0.07 0.10 -3.70"}, "saddle of the hop": {"energy_over_the_lowest_site_eV": 0.469, "place": "0.2 Å from a bridge", "nearest_neighbours_A": "1 Cu at 2.48, 1 Ga at 2.59", "height_over_the_clean_slab's_outermost_atom_A": 1.99, "most_displaced_atom_of_the_slab": "Cu, by 0.14 Å", "adatom's_Bader_charge_e": 0.33, "adatom's_Hirshfeld_moment_muB": 4.28, "cell's_moment_muB": 4.23, "change_in_the_work_function_eV": -0.66, "adatom's_rough_share_of_the_motion_along_the_path": 0.94, "atoms_around_the_adatom_A": "Mo 0.00 0.00 0.00; Cu 0.00 -1.09 -2.23; Ga 0.00 1.62 -2.02; Cu -2.48 -1.01 -2.09; Cu 2.48 -1.01 -2.09; Cu -2.52 1.49 -2.07; Cu 2.52 1.49 -2.07; Ga 0.00 -3.51 -1.99; Cu -1.26 0.26 -3.89; Cu 1.27 0.26 -3.89"}, "saddle of the exchange": {"energy_over_the_lowest_site_eV": 0.609, "nearest_neighbours_A": "1 Cu at 2.50, 1 Cu at 2.51, 1 Ga at 2.54, 1 Cu at 2.70", "height_over_the_clean_slab's_outermost_atom_A": 1.39, "most_displaced_atom_of_the_slab": "Ga, by 1.55 Å, with its neighbours 2 Cu at 2.34, 1 Cu at 2.49, 1 Mo at 2.54 Å", "adatom's_Bader_charge_e": 0.39, "adatom's_Hirshfeld_moment_muB": 3.53, "cell's_moment_muB": 3.85, "change_in_the_work_function_eV": -0.31, "adatom's_rough_share_of_the_motion_along_the_path": 0.38, "atoms_around_the_adatom_A": "Mo 0.00 0.00 0.00; Cu -1.70 0.98 -1.56; Cu 0.98 -1.70 -1.55; Ga 1.77 1.77 -0.44; Cu -1.58 -1.58 -1.52; Cu -0.29 -0.29 -3.19; Cu -0.35 2.19 -3.24; Cu 2.19 -0.35 -3.24; Cu 0.78 3.59 -1.51; Cu 3.59 0.78 -1.51; Cu -1.67 3.45 -1.53; Cu 3.45 -1.68 -1.53"}, "end of the exchange": {"nearest_neighbours_A": "1 Ga at 2.54, 2 Cu at 2.58, 3 Cu at 2.65, 2 Cu at 2.66, 1 Cu at 2.71", "height_over_the_clean_slab's_outermost_atom_A": 0.13, "most_displaced_atom_of_the_slab": "Ga, by 2.56 Å, with its neighbours 1 Cu at 2.42, 2 Cu at 2.48, 1 Mo at 2.54 Å", "place": "in the place of the atom that it pushed out", "adatom's_Bader_charge_e": 0.45, "adatom's_Hirshfeld_moment_muB": 2.18, "cell's_moment_muB": 2.86, "change_in_the_work_function_eV": -0.07, "atoms_around_the_adatom_A": "Mo 0.00 0.00 0.00; Ga 1.45 1.45 1.50; Cu -2.57 0.05 -0.27; Cu 0.05 -2.57 -0.27; Cu 0.06 2.64 -0.18; Cu 2.64 0.06 -0.18; Cu -1.21 -1.21 -2.02; Cu -1.20 1.30 -1.99; Cu 1.30 -1.20 -1.99; Cu 1.31 1.31 -1.97; Cu -2.44 -2.44 -0.26; Cu -2.43 2.54 -0.25; Cu 2.54 -2.43 -0.25; Cu 2.64 2.64 -0.24; Cu 0.05 0.05 -3.80"}, "rearranged structure": {"energy_over_the_lowest_site_eV": -0.989, "nearest_neighbours_A": "1 Ga at 2.54, 1 Ga at 2.56, 1 Cu at 2.58, 3 Cu at 2.64, 1 Cu at 2.67, 1 Cu at 2.68, 1 Cu at 2.71", "height_over_the_clean_slab's_outermost_atom_A": 0.11, "most_displaced_atom_of_the_slab": "Ga, by 4.19 Å, with its neighbours 1 Cu at 2.41, 1 Cu at 2.46, 1 Cu at 2.48, 1 Mo at 2.54 Å", "adatom's_Bader_charge_e": 0.42, "adatom's_Hirshfeld_moment_muB": 1.73, "cell's_moment_muB": 2.16, "change_in_the_work_function_eV": -0.06, "atoms_around_the_adatom_A": "Mo 0.00 0.00 0.00; Ga -1.51 1.40 1.48; Ga 2.56 0.02 0.00; Cu -0.11 -2.57 -0.25; Cu 1.17 -1.23 -2.02; Cu 1.16 1.28 -1.99; Cu -0.13 2.63 -0.17; Cu -2.66 0.03 -0.21; Cu -1.34 -1.22 -1.98; Cu -1.34 1.29 -1.97; Cu 2.38 -2.47 -0.24; Cu 2.36 2.51 -0.22; Cu -2.60 -2.46 -0.24; Cu -2.70 2.60 -0.23; Cu -0.10 0.03 -3.79"}}, "clean_surface": {"work_function_eV": {"r²SCAN+rVV10": 4.66, "PBEsol": 4.63, "RPBE": 4.32}, "top_layer's_d_band_centre_from_the_Fermi_level_eV": {"r²SCAN+rVV10": {"Cu": -2.7}}}, "free_atom": {"moment_muB": {"r²SCAN+rVV10": 6.0, "PBEsol": 6.0, "RPBE": 6.0}}, "notes_on_the_results": {"doubts": ["The search met a structure in which the atom has gone beneath the surface, or displaced or reacted with its atoms, and which is 0.99 eV lower in r²SCAN+rVV10. So any barriers are those of a metastable adatom, and the barrier to that structure, which wasn't calculated, may be lower."]}, "run_times": ["r²SCAN+rVV10 relaxation of a bulk metal in the DFT code (1 atoms): 8 s on 8 vCPUs (AMD EPYC).", "r²SCAN+rVV10 relaxation of a clean slab (80 atoms): 376 s on 16 vCPUs (AMD EPYC).", "search for sites and paths on the learned potential PET-MAD-S v1.6.0 (81 atoms): 523 s on 8 vCPUs (AMD EPYC).", "r²SCAN+rVV10 single points that steer the search in the DFT code, 10 runs (81 atoms): 184 to 374 s each on 16 vCPUs (AMD EPYC, AMD EPYC 9755, AMD EPYC 9R45, Intel Xeon, Intel Xeon 6975P-C).", "search for sites and paths on the learned potential PET-OMat-S v1.0.0, corrected to the DFT points so far, 6 runs (81 atoms): 136 to 516 s each on 8 vCPUs (AMD EPYC, Intel Xeon).", "r²SCAN+rVV10 points that settle a minimum, and its search for lower states, in the DFT code, 7 runs (81 atoms): 513 to 1,590 s each on 16 vCPUs (AMD EPYC, Intel Xeon).", "r²SCAN+rVV10 points that settle a saddle, and its search for lower states, in the DFT code, 3 runs (81 atoms): 533 to 1,150 s each on 16 vCPUs (AMD EPYC, Intel Xeon).", "r²SCAN+rVV10 single point of a clean slab, with the search for lower states, in the DFT code (80 atoms): 848 s on 16 vCPUs (Intel Xeon).", "r²SCAN+rVV10 states of a free atom in the DFT code (1 atoms): 25 s on 8 vCPUs (AMD EPYC).", "r²SCAN+rVV10 single points for the adatom's vibrations in the DFT code, 2 runs (81 atoms): 397 to 999 s each on 16 vCPUs (AMD EPYC, Intel Xeon).", "PBEsol relaxation of a bulk metal in the DFT code (1 atoms): 7 s on 8 vCPUs (AMD EPYC).", "PBEsol relaxation of a clean slab, 2 runs (80 atoms): 35 to 385 s each on 16 vCPUs (AMD EPYC, Intel Xeon).", "PBEsol single point of a clean slab, with the search for lower states, in the DFT code (80 atoms): 220 s on 16 vCPUs (AMD EPYC).", "PBEsol states of a free atom in the DFT code (1 atoms): 10 s on 8 vCPUs (AMD EPYC).", "PBEsol points that settle a minimum, and its search for lower states, in the DFT code (81 atoms): 401 s on 16 vCPUs (AMD EPYC).", "PBEsol points that settle a saddle, and its search for lower states, in the DFT code, 3 runs (81 atoms): 421 to 873 s each on 16 vCPUs (Intel Xeon).", "RPBE relaxation of a bulk metal in the DFT code (1 atoms): 6 s on 8 vCPUs (AMD EPYC).", "RPBE relaxation of a clean slab, 2 runs (80 atoms): 36 to 466 s each on 16 vCPUs (AMD EPYC, Intel Xeon).", "RPBE single point of a clean slab, with the search for lower states, in the DFT code (80 atoms): 439 s on 16 vCPUs (Intel Xeon).", "RPBE states of a free atom in the DFT code (1 atoms): 9 s on 8 vCPUs (AMD EPYC).", "RPBE points that settle a minimum, and its search for lower states, in the DFT code (81 atoms): 589 s on 16 vCPUs (Intel Xeon).", "RPBE points that settle a saddle, and its search for lower states, in the DFT code, 3 runs (81 atoms): 401 to 694 s each on 16 vCPUs (AMD EPYC, Intel Xeon)."]}